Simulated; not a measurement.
{"formula": "AlTaO4", "space_group": "C2/m", "property": "point defect", "of": {"defect": "Mg on Al's site"}, "method": {"name": "r²SCAN supercell at one k-point, searched from several starting structures in PBEsol, corrected for its size, and set against HSE06's band edges", "program": "VASP 6.6.1, with our DFT code for the band edges and the permittivity, and pydefect 0.10.1 for the correction", "known_error": "Twenty-four acceptors' levels were 0.26 eV from measured ones on average, and mostly too deep, and localised holes were up to 0.8 eV too deep; formation energies were 0.5 eV off for Schottky and Frenkel pairs, nearly all in halides, and a like calculation of neutral oxygen vacancies was 0.8 eV off."}, "notes": ["Charges from +1 to −1 were calculated, in a supercell of 96 atoms whose images lie 9.9 Å apart. There, at one mean-value k-point, away from Γ, VASP relaxed eight defect structures with PBEsol, and then, with r²SCAN, the best at each charge that the defect held. A relaxation stops, often at its first step in the second functional, once it is predicted to gain under 4 meV more in the first or 8 meV in the second, and that gain is counted. One that runs out of steps may have up to 50 meV left. The size correction (after Kumagai and Oba) uses a static permittivity of 9.0 to 13.3 by axis.", "This Mg has no valence electron left to give once the defect's charge is −1, so at +1 the further holes are on the host's atoms, some of which may have formed a new bond. Only the nearest neighbours are listed, so longer bonds may be left out. In such a compound of Ta, HSE06's gap may be too wide as well as too narrow, and the levels' depths err with it. The edges' error also passes into the formation energies of charged states, and of those with a shallow or localised carrier.", "The remaining notes are on the crystal's structure and ground state.", "A real form can lie above another if it is made at high pressure or temperature. DFT can also misrank two forms, as r²SCAN puts rutile above anatase, and hcp Co above bcc.", "In a wide-gap oxide of Ti, V, Nb, Ta, Mo or W, the gap in r²SCAN is typically 0 to 15% below the measured edge of absorption, by our tests."], "caution": "Some of these results are doubtful; see the notes after them.", "values": {"host_band_gap_eV": 5.74, "stable_charges": [1, 0, -1], "transition_levels": [{"charges": "+1/0", "above_valence_band_eV": null, "below_conduction_band_eV": null}, {"charges": "0/-1", "above_valence_band_eV": 1.23, "below_conduction_band_eV": 4.51, "kind": "hole localised at the defect"}], "formation_energy_with_fermi_level_at_valence_band_top_eV": {"+1": 2.11, "0": 2.21, "-1": 3.44}, "formation_energy_with_fermi_level_in_mid_gap_eV": 0.57, "growth_for_these_energies": {"favours_the_defect": "most", "chemical_potentials_from_elements_at_0_K_eV": {"Mg": -5.24, "Al": -6.62}, "in_equilibrium_with": ["O₂ gas at 1000 K and 1 bar", "solid Al₂O₃ from the Materials Project", "solid MgTa₂O₆ from the Materials Project"]}, "unpaired_electrons": {"+1": 0, "0": 1, "-1": 0}, "capture_of_a_carrier": {"charge_before": 0, "captures": "electron", "zero_phonon_line_eV": 4.51, "relaxation_energy_eV": 1.23, "mean_phonon_energy_meV": 68, "huang_rhys_factor": 18.2, "classical_barrier_to_nonradiative_capture_eV": 2.18, "emission_peak_if_radiative_eV": 3.28, "emission_width_at_300_K_eV": 0.73}}, "structure": {"cell": {"a": 12.131, "b": 3.779, "c": 6.457, "beta": 107.69}, "sites": [["Al", "4i", 0.2009, 0, 0.3208], ["Ta", "4i", 0.1057, 0, 0.7334], ["O", "4i", 0.0576, 0, 0.3646], ["O", "4i", 0.1413, 0, 0.026], ["O", "4i", 0.2623, 0, 0.642], ["O", "4i", 0.3585, 0, 0.2974]], "relaxed_in": "r²SCAN", "starting_structure": "a measured one from the Crystallography Open Database"}, "ground_state": {"method": "r²SCAN", "program": "our DFT code", "energy_above_hull_meV_per_atom": 7, "magnetic_order": "none"}, "notes_on_the_results": {"notes": ["Aligned by the mean electrostatic potential, HSE06's valence-band top lies 0.76 eV below r²SCAN's, and its conduction-band bottom 0.33 eV above r²SCAN's, whose gap is 4.65 eV with the supercell's settings. These values leave out spin–orbit coupling, which hardly changes the ground state's gap. Unless it is said below, a deep level stays put while those edges move, so its depth changes by that edge's shift.", "The level (+1/0) isn't settled, since if the localised hole comes out too deep, it comes out too near the valence band. The crossing (+1/−1) doesn't depend on that, and lies 0.66 eV above the valence-band top. At the level (0/−1) the hole is localised on a single O (one with 2 Al, 1 Mg and 1 Ta neighbours). Its energy is taken from the orbital that it empties, in the distorted cell with that orbital filled, since r²SCAN would spread it out, and moves with the valence-band top from r²SCAN to HSE06.", "At a charge of −1, it has 6 O at 1.90 to 2.12 Å, where Al had 6 O at 1.82 to 1.98 Å. At a charge of +1, it has 6 O at 1.96 to 2.07 Å, where Al had 6 O at 1.82 to 1.98 Å, and one O atom has moved 0.9 Å off its site. At a charge of 0 the defect has the localised hole. 72% of its orbital is on one O. The O's 2 bonds to Al, of 1.91 Å, lengthen by 0.08 Å, its bond to Mg, of 2.11 Å, lengthens by 0.23 Å, and its bond to Ta, of 2.12 Å, lengthens by 0.18 Å. The O moves 0.18 Å relative to those neighbours.", "At a charge of 0 the defect can capture an electron from the conduction-band bottom, which frees 4.51 eV. The atoms then move, by 2.0 amu^½ Å in mass-weighted distance, and give 1.23 eV to phonons, so the emission peaks at 3.28 eV. Of that relaxation, 0.31 eV is the correction for the cell's size, mostly for the ions' polarisation beyond it. The motion and its forces are only those within the cell. By the forces that set off that motion, the phonons' mean energy is 68 meV, and so the Huang–Rhys factor is 18. That makes the band 0.68 eV wide at half its height in the cold, and 0.73 eV at 300 K. The two states' parabolas cross 2.2 eV up, which is the classical barrier to capture without light. Any error in HSE06's gap passes into these energies. Stiff modes rule the phonons' mean energy, so the Huang–Rhys factor is a lower bound. The electron is taken from its band's edge, though by this method it first traps itself in this crystal, by 0.38 eV, which would lower the zero-phonon line by as much. In our tests in GaN, this method's emission peaks were 0.15 to 0.9 eV too low.", "By this method a hole also traps itself in the perfect crystal, by 0.71 eV, so no more than the rest of its depth binds it to the defect.", "These numbers aren't settled, and are only for information. Counted from the valence-band top, the runs put the level (+1/0) at 0.10 eV.", "O₂ is taken as no richer than at 1000 K and 1 bar, and all else is at 0 K. With the Fermi level less than 2.30 eV below the conduction-band bottom its energy is below zero, so it would form until it had pushed the Fermi level back.", "The remaining notes are on the crystal's structure and ground state.", "The crystal lies 7 meV per atom above another structure of this formula, a measured one (COD 9004254) in space group Pbcn."]}, "run_times": {"this_property": ["Our DFT code, r²SCAN single point (12 atoms, 72 k-points): 5 s on 4 vCPUs (Intel Xeon Platinum 8375C).", "Our DFT code, HSE06 single point with band energies (12 atoms, 36 k-points, bands at 7 k-points): 35 s on 16 vCPUs (AMD EPYC).", "Our DFT code, r²SCAN single point with band energies (12 atoms, 128 k-points, bands at 4 k-points): 8 s on 4 vCPUs (AMD EPYC).", "Our DFT code, r²SCAN DFPT Γ-point phonons, permittivity and Born charges with their ground state (12 atoms, 72 k-points, further k-points of its own for the field's response): 15 s on 16 vCPUs (AMD EPYC).", "pydefect, finite-size charge corrections, 15 runs: 2 to 4 s each on 4 vCPUs (AMD EPYC), summing to 48 s.", "Its runs, timed or not, include those on the perfect crystal, and any on an element, but not those behind its hull of competing phases."]}}